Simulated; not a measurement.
{"formula": "Si3N4", "space_group": "P6_3/m", "property": "point defect", "of": {"defect": "Al on Si's site"}, "method": {"name": "DD-RSH-CAM supercell at one k-point, with the atoms relaxed from where r²SCAN left them after a search in PBEsol, and corrected for its size, with r²SCAN's changes of energy in a larger supercell of 168 atoms", "program": "VASP 6.6.1, with our DFT code for the band gap and the permittivities, and pydefect 0.10.1 for the correction", "known_error": "Four deep acceptors' levels were 0.4 to 1.2 eV deeper than measured; those tests had no larger supercell and no relaxation in the hybrid."}, "notes": ["Charges from +1 to −1 were calculated, in a supercell of 84 atoms whose images lie 9.6 Å apart. There, at one mean-value k-point, away from Γ, VASP relaxed eleven defect structures with PBEsol, and then, with r²SCAN, the best at each charge that the defect held. A relaxation stops, often at its first step in the second functional, once it is predicted to gain under 4 meV more in the first or 8 meV in the second, and that gain is counted. One that runs out of steps may have up to 50 meV left. The size correction (after Kumagai and Oba) uses a static permittivity of 7.7.", "Only the nearest neighbours are listed, so longer bonds may be left out.", "The remaining notes are on the crystal's structure and ground state.", "The gap in r²SCAN is typically 20 to 30% too narrow, by our tests."], "caution": "Some of these results are doubtful; see the notes after them.", "structure": {"cell": {"a": 7.606, "c": 2.906}, "sites": [["Si", "6h", 0.1755, 0.4061, 0.25], ["N", "2c", "1/3", "2/3", 0.25], ["N", "6h", 0.3303, 0.2991, 0.25]], "relaxed_in": "r²SCAN", "starting_structure": "a measured one from the Crystallography Open Database"}, "values": {"host_band_gap_eV": 6.92, "stable_charges": [0, -1], "further_charges_may_be_stable": true, "transition_levels": [{"charges": "0/-1", "above_valence_band_eV": 1.41, "below_conduction_band_eV": 5.5}], "capture_of_a_carrier": {"charge_before": 0, "captures": "electron", "zero_phonon_line_eV": 5.5, "relaxation_energy_eV": 1.05, "mean_phonon_energy_meV": 87, "huang_rhys_factor": 12.0, "classical_barrier_to_nonradiative_capture_eV": 4.75, "emission_peak_if_radiative_eV": 4.46, "emission_width_at_300_K_eV": 0.73}}, "ground_state": {"method": "r²SCAN", "program": "our DFT code", "energy_above_hull_meV_per_atom": 0, "magnetic_order": "none"}, "notes_on_the_results": {"notes": ["VASP then relaxed the perfect cell and three of the defect's structures in DD-RSH-CAM, on the same lattice. The perfect cell's atoms moved by up to 0.01 Å, which gained 0.00 eV, and the defect's structures were given the same moves beforehand. The valence-band top is the perfect cell's highest level, moved by r²SCAN's step from its k-point to the true top. The gap of 6.92 eV is DD-RSH-CAM's by our DFT code on r²SCAN's structure, plus the 0.01 eV by which relaxing widened it at the cell's k-point. DD-RSH-CAM's share of exact exchange falls from 100% at short range to 25% at long range, which is the inverse of the crystal's electronic permittivity, and is half way between at 0.3 Å.", "A charge of +1 isn't counted, since its last carriers may belong to the host, and stay near the defect only in so small a cell. But it may be a real state of the defect.", "With r²SCAN, VASP also relaxed the states that are stable or nearly so in a larger supercell, of 168 atoms whose images lie 13.2 Å apart, and corrected them likewise. That changed their energies by −0.02 eV at 0 and 0.00 eV at −1. DD-RSH-CAM wasn't run in that cell, and its energies at those charges are given the same changes.", "As the Fermi level rises through the gap, the defect's charge seems to go from +1 to 0, then −1. (+1/0) isn't settled, and came out 0.28 eV above the valence-band top and 6.64 eV below the conduction-band bottom. (0/−1) lies 1.41 eV above the valence-band top and 5.50 eV below the conduction-band bottom.", "Counting from the valence-band top, the study from r²SCAN's energies, in HSE06's gap of 5.8 eV, has (0/−1) at 0.86 eV. That puts (0/−1) 4.90 eV below HSE06's conduction-band bottom.", "At a charge of −1, it has 4 N at 1.83 Å, where Si had 4 N at 1.73 Å. At a charge of 0, with one unpaired electron and 69% of the atoms' spin on one N, it has 4 N at 1.81 to 1.93 Å, where Si had 4 N at 1.73 Å. At a charge of +1, it has 4 N at 1.80 to 2.03 Å, where Si had 4 N at 1.73 Å.", "The defect's own relaxation in DD-RSH-CAM gained 1.15 eV at +1, 0.06 eV at 0 and 0.01 eV at −1.", "At a charge of 0 the defect can capture an electron from the conduction-band bottom, which frees 5.50 eV. The atoms then move, by 1.2 amu^½ Å in mass-weighted distance, and give 1.05 eV to phonons, so the emission peaks at 4.46 eV. Of that relaxation, 0.24 eV is the correction for the cell's size, mostly for the ions' polarisation beyond it. The motion and its forces are only those within the cell. By the forces that set off that motion, the phonons' mean energy is 87 meV, and so the Huang–Rhys factor is 12. That makes the band 0.71 eV wide at half its height in the cold, and 0.73 eV at 300 K. The two states' parabolas cross 4.8 eV up, which is the classical barrier to capture without light. Any error in DD-RSH-CAM's gap passes into these energies. Stiff modes rule the phonons' mean energy, so the Huang–Rhys factor is a lower bound. This hybrid's light wasn't checked against measurement."]}, "run_times": {"this_property": ["Our DFT code, r²SCAN DFPT permittivity and Born charges with their ground state (14 atoms, 72 k-points, 72-point k-mesh for the density and further k-points of its own for the field's response): 6 s on 16 vCPUs (Intel Xeon).", "Our DFT code, RPA@r²SCAN dielectric matrix at one q-point with its ground state (14 atoms, 3 k-points, 1,307 empty bands, 150 eV screening cutoff): 10 s on 16 vCPUs (AMD EPYC).", "Our DFT code, DD-RSH-CAM single point (14 atoms, 63 k-points): 14 s on 16 vCPUs (AMD EPYC).", "Our DFT code, DD-RSH-CAM's screened stand-in single point with band energies (14 atoms, 63 k-points, bands at 6 k-points): 41 s on 16 vCPUs (AMD EPYC).", "Our DFT code, r²SCAN single point (14 atoms, 72 k-points): 5 s on 4 vCPUs (AMD EPYC).", "Our DFT code, HSE06 single point with band energies (14 atoms, 63 k-points, bands at 6 k-points): 34 s on 16 vCPUs (AMD EPYC).", "Our DFT code, r²SCAN single point with band energies (14 atoms, 160 k-points, bands at 4 k-points): 6 s on 4 vCPUs (AMD EPYC).", "Our DFT code, r²SCAN DFPT Γ-point phonons, permittivity and Born charges with their ground state (14 atoms, 72 k-points, 72-point k-mesh for the density and further k-points of its own for the field's response): 18 s on 16 vCPUs (AMD EPYC).", "pydefect, finite-size charge corrections, 16 runs: 2 to 3 s each on 4 vCPUs, summing to 34 s.", "Its runs, timed or not, include those on the perfect crystal, and the semilocal search for the defect's structures."]}}